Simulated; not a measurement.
{"property": "how strain changes a hop's barrier", "host": "monoclinic HfO2", "formula": "HfO2", "defect": "an interstitial C", "symbol": "C_i", "method": "Plane-wave PAW DFT, in a supercell of 144 sites with one k-point away from Γ, Gaussian smearing of 0.01 eV and no symmetry, at 0 K and without vibrations, dispersion or spin–orbit coupling. The starts are the lowest form and the highest saddle of the lowest path for long-range travel that a search with elastic bands had found in r²SCAN, without strain and with an older build. r²SCAN relaxed the atoms to 0.005 eV/Å without strain, and to 0.01 at each strain of the series. The saddle, to twice those forces, came from a minimum-mode search that tested its curvature and order once but not its ends, and was mostly followed by relaxations across that mode and our own Newton steps along it. HSE06 and PBEsol each moved the atoms again, without strain. Each method has its own lattice and elastic constants, and its cutoff's middle is 570 eV in r²SCAN, 510 eV in HSE06 and 510 eV in PBEsol. Each relaxed cell was searched for lower electronic states. A strained one starts from the unstrained structure and magnetic order, so another form may come lower under strain. Dipoles come from the stress less the perfect supercell's, averaged over the defect's own symmetry. Charged formation energies have Kumagai and Oba's correction, with r²SCAN's static permittivity and its slope in the strain. Their dipoles take the band edge's own slope, in place of the program's estimated offset. A barrier is a plain difference of energies.", "known_error": "This kind missed its check against measurements. The main methods missed five measured migration volumes, all small, by 93% of their mean size on average. Only one was in a host with a gap, germanium, where r²SCAN has the right sign but over twice the size. No saddle's anisotropy was checked. A migration volume can depend on the supercell's size, mostly in oxides and Ge. In r²SCAN a larger supercell changed 13 of 77 migration volumes by over 10% and 0.5 Å³, with a median of 19% among those. Ten of them were among the 32 in oxides, and two among the five in Ge.", "definitions": "Strain and stress are positive in tension. The conventional cell's a lies along x and its b in the plane of x and y, and tensors are listed as xx, yy, zz, yz, xz and xy. The elastic dipole is minus the formation energy's slope in the strain, with the atoms' chemical potentials fixed. The relaxation volume is that energy's slope in the pressure, where 1 Å³ is 6.24 meV/GPa. It's the crystal's change of volume at a fixed number of sites. An atom's listed neighbours are only its nearest, and may leave out bonds that are over about a tenth longer. A charged defect's values depend on where its electrons go, and have the Fermi level tied to the valence band's top unless they name the conduction band. Where a strain splits either edge, dipoles and slopes take its mean. The barrier is the saddle's energy over the lowest form's, which needn't lie beside it, and leaves out the defect's formation. The migration dipole is the saddle's less the mean over the lowest form's orientations, and a positive migration volume means that pressure raises the barrier. Under biaxial strain the crystal is a film on the named plane with a free face, and under uniaxial stress a bar along the named direction with free sides, both by linear elasticity.", "notes": ["Another saddle on the path lay within 0.15 eV of this one, and could become the highest under strain.", "Another form lay within 0.15 eV of the lowest, and could fall below it under strain.", "This charge needn't be the stable one at a given Fermi level.", "Without strain, one such path runs only along one line, or any equivalent one, and the search found none as low that spreads further.", "In r²SCAN the correction for the charge's images gives +4 Å³ of the relaxation volume of the saddle, which is less sure for that."], "host_crystal": {"space_group": "P2_1/c", "a_b_c_Å": {"r²SCAN": [5.113, 5.182, 5.295], "HSE06": [5.127, 5.174, 5.302], "PBEsol": [5.096, 5.177, 5.271]}, "β_in_r²SCAN_degrees": 99.5, "volume_per_atom_Å3": {"r²SCAN": 11.53, "HSE06": 11.56, "PBEsol": 11.43}, "bulk_modulus_GPa": {"r²SCAN": 195, "HSE06": 209, "PBEsol": 185}, "elastic_constants_in_r²SCAN_GPa": {"C11": 346, "C12": 180, "C13": 97, "C15": 48, "C22": 431, "C23": 173, "C25": -9, "C33": 280, "C35": 8, "C44": 96, "C46": -11, "C55": 100, "C66": 142}, "band_gap_eV": {"r²SCAN": 4.59, "HSE06": 5.72, "PBEsol": 3.97}, "gap_under_pressure_meV_per_GPa": {"r²SCAN": 5.4, "HSE06": 0.4, "PBEsol": 9.3}}, "lowest_form": {"charge": 4, "net_spin_μB": 0, "structure_in_r²SCAN": {"point_group_within_0.1_Å": "1", "in_words": "One C lies between the sites, with 3 O at 1.28 to 1.29 Å. The host's other largest moves are O by 0.87 Å, O by 0.80 Å, Hf by 0.44 Å and O by 0.31 Å.", "nearest_atoms_Å": ["C 0.00 0.00 0.00", "O 0.22 0.74 -1.01", "O -0.31 -1.24 0.00", "O 0.00 0.59 1.15", "Hf -2.10 -0.54 1.17", "O 0.04 -1.37 -2.52"]}, "Bader_charges_and_volumes_in_r²SCAN": "C +2.34 e and 2.6 Å³; the perfect host's Hf +2.73 e and 9.8 Å³; the perfect host's O -1.36 e and 12.4 Å³", "elastic_dipole_eV": {"r²SCAN": [13.2, 13.0, 25.2, 2.6, -0.1, 0.8], "HSE06": [13.5, 12.4, 27.1, 2.6, 0.1, 0.6], "PBEsol": [11.0, 14.4, 21.7, 2.5, 0.4, 0.8]}, "relaxation_volume_Å3": {"r²SCAN": 16.0, "HSE06": 15.2, "PBEsol": 14.4}, "relaxation_volume_with_the_Fermi_level_at_the_conduction_band_Å3": {"r²SCAN": 19.5, "HSE06": 15.5, "PBEsol": 20.4}}, "saddle": {"charge": 4, "net_spin_μB": 0, "structure_in_r²SCAN": {"point_group_within_0.1_Å": "1", "in_words": "One C lies between the sites, with 3 O at 1.30 to 1.35 Å. The host's other largest moves are O by 0.60 Å, O by 0.51 Å, O by 0.36 Å and Hf by 0.32 Å.", "nearest_atoms_Å": ["C 0.00 0.00 0.00", "O -0.41 -1.23 0.07", "O -0.92 0.86 -0.38", "O 0.81 0.44 0.98", "O 1.36 0.39 -1.25", "Hf 0.71 2.35 -0.26"]}, "Bader_charges_and_volumes_in_r²SCAN": "C +2.18 e and 2.5 Å³", "elastic_dipole_eV": {"r²SCAN": [-1.1, 24.6, 12.0, -1.8, 5.2, 3.3], "HSE06": [0.8, 24.8, 17.1, -2.0, 4.8, 3.4], "PBEsol": [-2.5, 23.9, 9.0, -1.8, 5.8, 3.3]}, "relaxation_volume_Å3": {"r²SCAN": 5.0, "HSE06": 8.2, "PBEsol": 3.0}, "relaxation_volume_with_the_Fermi_level_at_the_conduction_band_Å3": {"r²SCAN": 8.5, "HSE06": 8.4, "PBEsol": 9.0}}, "hop": {"largest_moves_between_its_ends": "O by (0.6, 0.4, -0.3) Å", "barrier_eV": {"r²SCAN": 0.66, "HSE06": 0.78, "PBEsol": 0.53}, "migration_dipole_eV": {"r²SCAN": [-14.3, 11.6, -13.1, -1.8, 5.4, 3.3], "HSE06": [-12.5, 12.5, -10.0, -2.0, 4.7, 3.4], "PBEsol": [-13.4, 9.6, -12.6, -1.8, 5.5, 3.3]}, "migration_volume_Å3": {"r²SCAN": -10.9, "HSE06": -7.0, "PBEsol": -11.3}, "slopes_of_the_barrier": {"meV_per_%_of_biaxial_strain": {"(0 0 1)": {"r²SCAN": -82, "HSE06": -75, "PBEsol": -64}}, "meV_per_%_of_strain_under_uniaxial_stress": {"[1 0 0]": {"r²SCAN": 204, "HSE06": 183, "PBEsol": 187}}}, "classical_rates_with_an_assumed_prefactor_of_1e13_per_s": {"at_400_°C": {"log10_of_hops_per_s": {"r²SCAN": 8.1, "HSE06": 7.1, "PBEsol": 9.0}, "factor_at_1_GPa_of_pressure": {"r²SCAN": 3.2, "HSE06": 2.1, "PBEsol": 3.4}, "range_of_the_methods_in_decades": 1.9}, "at_1000_°C": {"log10_of_hops_per_s": {"r²SCAN": 10.4, "HSE06": 9.9, "PBEsol": 10.9}, "factor_at_1_GPa_of_pressure": {"r²SCAN": 1.9, "HSE06": 1.5, "PBEsol": 1.9}, "range_of_the_methods_in_decades": 1.0}}}, "agreement_of_the_methods": "Each of the defect's volumes and slopes has 3 methods. Of the 7 that aren't close to zero, they agree on every sign, and their range is a median 23% of the largest size.", "series_in_r²SCAN": {"hydrostatic_pressure": {"volume_change_%": [-1.5, 0.0, 1.5], "pressure_GPa": [2.81, 0.0, -3.03], "lowest_form": {"mean_distance_from_C_to_its_3_nearest_O_Å": [1.28, 1.281, 1.282]}, "saddle": {"mean_distance_from_C_to_its_3_nearest_O_Å": [1.318, 1.321, 1.323]}, "barrier_eV": [0.427, 0.657, 0.821]}, "biaxial_strain_on_(0 0 1)": {"strain_%": [-2.0, -1.0, 0.0, 1.0, 2.0], "stress_GPa": [-8.93, -4.41, 0.0, 4.25, 8.31], "volume_change_per_unit_strain": 1.05, "lowest_form": {"mean_distance_from_C_to_its_3_nearest_O_Å": [1.28, 1.281, 1.281, 1.282, 1.282]}, "saddle": {"mean_distance_from_C_to_its_3_nearest_O_Å": [1.319, 1.32, 1.321, 1.322, 1.323]}, "barrier_eV": [0.861, 0.746, 0.657, 0.576, 0.496]}, "uniaxial_stress_along_[1 0 0]": {"strain_%": [-1.0, 0.0, 1.0], "stress_GPa": [-2.36, 0.0, 2.48], "volume_change_per_unit_strain": 0.52, "lowest_form": {"mean_distance_from_C_to_its_3_nearest_O_Å": [1.281, 1.281, 1.281]}, "saddle": {"mean_distance_from_C_to_its_3_nearest_O_Å": [1.32, 1.321, 1.322]}, "barrier_eV": [0.444, 0.657, 0.85]}}, "run_times": ["r²SCAN relaxation and search for lower states of the perfect supercell, in the DFT code (144 atoms): 178 s on 16 vCPUs (AMD EPYC).", "r²SCAN relaxation and search for lower states, in the DFT code (145 atoms): 306 s on 16 vCPUs (AMD EPYC).", "r²SCAN relaxations and searches for lower states under strain of the perfect supercell, in the DFT code, 3 runs (144 atoms): 237 to 475 s each on 16 vCPUs (AMD EPYC).", "r²SCAN relaxations and searches for lower states under strain, in the DFT code (145 atoms): 1,500 s on 16 vCPUs (AMD EPYC).", "r²SCAN saddle search and search for lower states, in the DFT code (145 atoms): 770 s on 16 vCPUs (AMD EPYC).", "r²SCAN saddle searches and searches for lower states under strain, in the DFT code (145 atoms): 2,146 s on 16 vCPUs (AMD EPYC).", "HSE06 relaxation and search for lower states of the perfect supercell, in the DFT code (144 atoms): 42 s on one H200.", "HSE06 relaxation and search for lower states, in the DFT code (145 atoms): 42 s on one H200.", "HSE06 saddle search and search for lower states, in the DFT code (145 atoms): 61 s on one H200.", "PBEsol relaxation and search for lower states of the perfect supercell, in the DFT code (144 atoms): 105 s on 8 vCPUs (AMD EPYC).", "PBEsol relaxation and search for lower states, in the DFT code (145 atoms): 220 s on 8 vCPUs (AMD EPYC).", "PBEsol saddle search and search for lower states, in the DFT code (145 atoms): 296 s on 8 vCPUs (AMD EPYC)."]}